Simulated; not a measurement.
{"formula": "VCl5", "space_group": "P-1", "property": "effective masses", "method": {"name": "r²SCAN+rVV10 without spin–orbit coupling or phonons, as the bare bands' conductivity masses, averaged over each edge's carriers at 300 K", "program": "The DFT code and BoltzTraP2 26.3.1"}, "notes": ["A carrier's mass is the harmonic mean over directions.", "The distance to the next band is the least at one k-point, among the states within 0.1 eV of the edge.", "Coordinates of k are in the reciprocal axes of the conventional cell."], "caution": "Some of these results are doubtful; see the notes after them.", "structure": {"cell": {"a": 5.955, "b": 6.464, "c": 8.776, "alpha": 108.9, "beta": 90.97, "gamma": 116.07}, "sites": [["V", "2i", 0.1074, 0.2239, 0.224], ["Cl", "2i", 0.0738, 0.8161, 0.5698], ["Cl", "2i", 0.1192, 0.6221, 0.8503], ["Cl", "2i", 0.2409, 0.1839, 0.956], ["Cl", "2i", 0.3043, 0.0117, 0.2485], ["Cl", "2i", 0.4436, 0.5756, 0.3306]], "relaxed_in": "r²SCAN+rVV10", "starting_structure": "a calculated one from the Materials Project"}, "values": {"electron_mass_mₑ": 12, "electron_masses_by_direction_mₑ": {"at 21° from [111]": 7.7, "at 8° from [1−1−1]": 13, "at 27° from b": 25}, "electron_density_of_states_mass_mₑ": 12, "effective_density_of_conduction_states_at_300_K_per_cm3": 9.8e+20, "conduction_bottom_at": "zone-boundary point k = (0.5, 0, −0.5)", "distance_to_the_next_conduction_band_eV": 0.0, "hole_mass_mₑ": 4.2, "hole_masses_by_direction_mₑ": {"at 3° from [1−10]": 2.9, "at 4° from [110]": 3.4, "at 3° from the normal to the ab plane": 14}, "hole_density_of_states_mass_mₑ": 6.3, "effective_density_of_valence_states_at_300_K_per_cm3": 3.9e+20, "valence_top_at": "near k = (0.16, −0.15, 0.04)", "distance_to_the_next_valence_band_eV": 0.0}, "ground_state": {"method": "r²SCAN+rVV10", "program": "dft", "energy_above_hull_meV_per_atom": 0, "magnetic_order": "none"}, "notes_on_the_results": {"notes": ["The gap of these bands, 1.15 eV, is well under HSE06's with spin–orbit coupling, 1.99, so their edges may be other states than the real ones, or have other shapes.", "A check of the slopes at some points suggests that the interpolation makes the electrons about 12% too heavy.", "The remaining notes are on the crystal's structure and ground state.", "In our tests on crystals of molecules, so narrow a gap in r²SCAN+rVV10 was typically 25 to 40% narrower than HSE06's."], "on_the_method": {"known_error": "We have no test on crystals of molecules or on bands as narrow as its electrons' and holes', whose masses depend strongly on the functional, and whose real carriers often hop as small polarons."}}, "run_times": {"this_property": ["r²SCAN+rVV10 single point with band energies, 5 runs (12 atoms, 48 k-points): from 10 s (bands at 114 k-points) to 14 s (bands at 320 k-points) on 16 vCPUs (AMD EPYC), summing to 62 s.", "r²SCAN+rVV10 single point with band energies (12 atoms, 48 k-points, bands at 2 k-points): 14 s on 4 vCPUs (AMD EPYC).", "BoltzTraP2, band interpolation and Boltzmann transport (12 atoms, 12 bands, 628 irreducible k-points): 12 s on 4 vCPUs (AMD EPYC).", "Together these used 18 vCPU-minutes."]}}